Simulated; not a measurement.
{"step": "Si3H8* → SiH3SiH2* + SiH3*", "covered_by": "Br*, 8 in the cell, or 6.4 a nm²", "face": "tetragonal WSi₂(112)", "about": "Part of a network of reactions for the thermal atomic layer deposition of WSi2 on itself. The slab was cut from the crystal at rev-vdW-DF2's lattice (a = 3.226, c = 7.858 Å), and is 8.4 Å thick, with its lowest 57% of atoms held and Si outermost. In rev-vdW-DF2 it had the lowest surface energy of 19 endings of 9 low-index faces that aren't polar, each in its smallest cell, at chemical potentials midway between those of the film's equilibria with its two neighbouring solids. In rev-vdW-DF2's tests of this slab with Cl, CO and an adatom, a finer k-mesh than the energies' moved an energy of adsorption by up to 0.005 eV (0.3%), a wider cell (where the site was the same) by 0.04 eV (2.4%), and more held layers by 0.09 eV (5.5%), where the percentages are of those energies' mean size. Its outer atoms shift off their symmetric places, in patterns that lie within 0.02 eV a cell of one another. The film is taken to be this form of the crystal, though it may grow in another, or be amorphous.", "method": "Plane-wave PAW DFT in our DFT code. rev-vdW-DF2 made the structures and vibrations, from starts that learned potentials proposed, and r²SCAN+rVV10, optB88-vdW and RPBE are single points on those structures. optB88-vdW is close kin to rev-vdW-DF2, so their agreement shows little. RPBE has no dispersion, so it binds large fragments too weakly, to the slab and to each other. A star marks what is adsorbed. Energies are electronic, with no zero-point energy unless they say so. PET-MAD ran with D3 dispersion. The slab is W24Si60, with its lowest 48 atoms held, in a cell of 1.24 nm² by 27.5 Å, with a dipole correction. Its k-mesh is 2×2 shifted for structures and 3×3 for energies, which are extrapolated from a Gaussian smearing of 0.2 eV. Each energy had a search for lower electronic states. rev-vdW-DF2's also tested for a magnet, and the other methods have spin only where it found one. In a bond or a structure the slab's atoms are marked (s) and the layer's (l), and z is from the slab's highest atom under the layer alone. Atoms count as bonded within 1.22 times the sum of their covalent radii plus 0.1 Å, and hollows of different stacking aren't told apart. Wavenumbers are with the slab held still, so by the reduced mass the stretch of a bond to one of its atoms is too low, by up to about half where that atom is much the lighter. The layer is held still too, so the stretch of a heavy atom's bond to one of its light atoms can be several times too low. The layer's copies are spectators, and whatever the equation names is added to them. Every structure has that same count, which stay whole on the slab but are arranged anew, and its energy is taken against the layer alone, as its own search arranged it, which needn't be the lowest way. What is added can squeeze the spectators into the rest of a small cell, which can cost more than on a wide face at this coverage. Only a metal atom that is added, bare or in a complex, may bond to spectators, and not if one of its ligands is their like. Any other bond to one counts as another species, and so as another step. Whether such a layer would form, or last at a process's temperature, isn't tested here. Each reactant and product is at its lowest found, in a cell of its own with the whole layer. But Si3H8* was sought by landing the free molecule, so a lower form may lie behind a barrier. A path may pass through such a form, and the values still count from the given one.", "the_layer_alone_in_rev-vdW-DF2": {"copies_by_their_bonds": {"Br to 1 Si": 6, "Br to 1 Si and 1 W": 2}, "it_rebuilds_the_face": "It moves atoms of the slab by up to about 0.9 Å."}, "search": "The learned potential PET-MAD began 36 scans and 80 guesses with the bonds half made, tried tops in 240 further arrangements of the spectators, and refined the lowest. DFT tried 2 of its lowest paths, and a lower one may exist. Moves between sites, of the spectators too, are taken to be faster than the step.", "known_errors": ["Against 15 barriers of small molecules on Ru, Rh, Ir and NiAl, derived from measurements (three are those of functionals that match molecular beams, one of them RPBE), the mean absolute error was 0.41 eV (46% of the mean size) in rev-vdW-DF2, 0.50 (55%) in r²SCAN+rVV10, 0.35 (39%) in optB88-vdW and 0.16 (18%) in RPBE. On average rev-vdW-DF2 put the 7 from the gas 0.56 eV (77%) too low, the 5 splittings on the surface 0.29 eV (31%) too low and the 3 recombinations 0.28 eV (22%) too high. In rev-vdW-DF2, 29 differences between them of over 0.2 eV (0.87 on average) were 58% off, and 86% had the right sign. So rev-vdW-DF2 missed our pass mark (0.2 eV and 25%, with differences under 50% off and 85% right in sign). RPBE met it. Trends between faces are barely tested. No measured case had a halogen, a precursor or a large ligand, or was on Mo or a silicide.", "That check is of clean faces. Among spectators only two values were checked, water's binding among O on Ru and CO's barrier to burning among O on Rh (with 0.44 of a layer, against the measured 0.5), and the mean absolute error was 0.18 eV (20% of the mean size) in rev-vdW-DF2, 0.33 (37%) in r²SCAN+rVV10, 0.18 (21%) in optB88-vdW and 0.27 (30%) in RPBE. These are too few for a pass.", "A lower arrangement may exist. A fragment that is no step's reactant has seldom had such a start.", "Of 161 random states and tops on covered faces, a search twice as long from another seed found one lower by over 0.1 eV for 29 (18%), by 1.12 eV at most, and only a higher one for 25. It found one for 1 of the 2 that had none.", "In 14 random cases with no spin in the narrower cells, VASP's r²SCAN+rVV10 gave the saddles' heights over their two ends within 0.008 eV of this program's on average (1.0% of their mean size), and 0.04 eV at worst."], "outcome": "The top is a saddle that was converged on DFT's forces, with a negative curvature along its mode. DFT relaxations from its two sides gave the structures before and after it. Those could stop at 0.05 eV/Å, so either may be a shelf and no true minimum. It's the highest point of a path of several stages, not all of which DFT followed. The reactants are still whole on both sides of this saddle, so it only changes how they're bound. ", "top_above_the_reactants_eV": {"covered": {"rev-vdW-DF2": 1.66, "r²SCAN+rVV10": 1.69, "optB88-vdW": 1.77, "RPBE": 2.96, "range": "1.30 eV, 64% of their mean size (0.11 eV without RPBE)"}, "clean": {"rev-vdW-DF2": 0.51, "r²SCAN+rVV10": 0.44, "optB88-vdW": 0.62, "RPBE": 0.73}}, "top_above_the_free_molecule_eV": {"covered": {"rev-vdW-DF2": 1.22, "r²SCAN+rVV10": 1.24, "optB88-vdW": 1.16, "RPBE": 3.28, "range": "2.12 eV, 123% of their mean size (0.08 eV without RPBE)", "signs": "agree"}, "clean": {"rev-vdW-DF2": -0.04, "r²SCAN+rVV10": -0.08, "optB88-vdW": -0.02, "RPBE": 1.01}}, "top_above_the_products_eV": {"covered": {"rev-vdW-DF2": 2.1, "r²SCAN+rVV10": 2.25, "optB88-vdW": 2.01, "RPBE": 2.03, "range": "0.24 eV, 11% of their mean size (0.24 eV without RPBE)"}, "clean": {"rev-vdW-DF2": 1.91, "r²SCAN+rVV10": 2.02, "optB88-vdW": 1.99, "RPBE": 2.17}}, "reaction_energy_eV": {"covered": {"rev-vdW-DF2": -0.44, "r²SCAN+rVV10": -0.57, "optB88-vdW": -0.24, "RPBE": 0.93, "range": "1.50 eV, 275% of their mean size (0.33 eV without RPBE)", "signs": "differ, but only by RPBE's"}, "clean": {"rev-vdW-DF2": -1.4, "r²SCAN+rVV10": -1.58, "optB88-vdW": -1.38, "RPBE": -1.44}}, "rise_of_the_top_from_the_clean_face_eV": {"rev-vdW-DF2": 1.26, "r²SCAN+rVV10": 1.33, "optB88-vdW": 1.19, "RPBE": 2.27, "range": "1.08 eV, 71% of their mean size (0.14 eV without RPBE)", "signs": "agree"}, "rates": {"about": "By transition-state theory, at kT/h over the highest in free energy of the top and the two sides, with no tunnelling, diffusion or count of equivalent paths. Where two fragments meet, a constant is per site, and is to be multiplied by both coverages. The adsorbate's atoms vibrate harmonically on a rigid slab, with imaginary modes and those under 50 cm⁻¹ raised to that, which understates the entropy of what is loosely bound. They leave out the layer's own vibrations and the entropy of its arrangements.", "°C": [200, 300, 400], "forward": {"rev-vdW-DF2_zero_point_change_to_the_top_eV": 0.02, "rev-vdW-DF2_prefactor_over_the_top_at_300_°C_per_s": "4.6e+10", "log10_rate_constant_per_s": {"rev-vdW-DF2": [-7.2, -4.1, -1.9], "r²SCAN+rVV10": [-7.4, -4.3, -2.1], "optB88-vdW": [-8.3, -5.0, -2.7], "RPBE": [-21.0, -15.5, -11.6], "range": [13.8, 11.4, 9.7], "range_without_RPBE": [1.1, 0.9, 0.8]}}, "backward": {"rev-vdW-DF2_zero_point_change_to_the_top_eV": 0.0, "rev-vdW-DF2_prefactor_over_the_top_at_300_°C_per_s": "4.4e+13", "log10_rate_constant_per_s": {"rev-vdW-DF2": [-8.9, -4.8, -2.0], "r²SCAN+rVV10": [-10.5, -6.2, -3.2], "optB88-vdW": [-7.9, -4.1, -1.4], "RPBE": [-8.1, -4.2, -1.5], "range": [2.6, 2.1, 1.8], "range_without_RPBE": [2.6, 2.1, 1.8]}}, "from_the_gas": {"about": "Of an ideal gas that is trapped at every collision, and then either leaves or takes this step, on 15 sites a nm². It assumes a free way to where the path begins, which may be a ready hole in the layer, so the real chance may be orders of magnitude lower.", "collisions_per_site_and_s_at_10_Pa": [8400.0, 7600.0, 7000.0], "log10_chance_per_collision_if_the_way_in_is_free": {"rev-vdW-DF2": [-19.6, -17.1, -15.4], "r²SCAN+rVV10": [-19.8, -17.3, -15.5], "optB88-vdW": [-19.0, -16.6, -14.9], "RPBE": [-41.5, -35.2, -30.8], "range": [22.5, 18.6, 15.9], "range_without_RPBE": [0.8, 0.7, 0.6]}}}, "in_rev-vdW-DF2": {"apart": {"Si3H8*": "it lies clear of the slab", "SiH3SiH2*": "Si to 1 Si and 1 W; H to 1 Si", "SiH3*": "Si to 3 Si and 1 W; H to 1 Si"}, "along_the_path": {"before": {"eV_against_the_top_on_the_structures_mesh": -0.86, "parting_Si5–Si8_Å": 2.35, "bonded": "no bond to the slab"}, "top": {"eV_against_the_top_on_the_structures_mesh": 0.0, "parting_Si5–Si8_Å": 2.65, "bonded": "Si to 1 Si (×2)"}, "after": {"eV_against_the_top_on_the_structures_mesh": -0.11, "parting_Si5–Si8_Å": 2.96, "bonded": "Si to 1 Si (×2)"}}, "at_the_top": {"bonds_to_the_slab_Å": {"Si5–Si(s)": [2.65], "Si8–Si(s)": [2.69]}, "own_bonds_Å": {"Si1–H2": 1.49, "Si1–H3": 1.48, "Si1–H4": 1.49, "Si1–Si5": 2.36, "Si5–H6": 1.5, "Si5–H7": 1.49, "Si5–Si8": 2.65, "Si8–H9": 1.49, "Si8–H10": 1.49, "Si8–H11": 1.5}, "bader_charge_e": 0.25, "bader_charges_e": {"Si1": 2.12, "Si5": 1.2, "Si8": 1.98}, "work_function_eV": {"the_layer_alone": 5.37, "with_it": 4.85}, "wavenumbers_cm-1": "125i 72 75 103 112 143 167 234 299 314 391 408 459 487 500 518 605 644 793 832 864 888 890 930 942 2109 2118 2126 2143 2145 2153 2192 2208", "to_the_nearest_spectators_Å": ["H3–Br(l) 2.89", "Si1–Br(l) 3.34", "Si1–Br(l) 3.42"], "structure_Å": "Si1 0.00 0.00 3.43; H2 -0.20 1.01 4.51; H3 -1.20 -0.12 2.56; H4 0.30 -1.31 4.07; Si5 1.90 0.69 2.20; H6 3.03 0.98 3.15; H7 1.78 1.89 1.33; Si8 3.41 -1.49 2.31; H9 3.45 -2.94 1.95; H10 4.75 -0.87 2.44; H11 2.69 -1.44 3.62; Si(s) 2.75 -0.40 -0.06; Br(l) -4.05 -0.39 2.22; Br(l) -0.81 3.00 2.20; Br(l) 0.29 -2.62 1.25"}}, "notes": ["In RPBE the reactant lies above the free molecule at this structure, so barriers and rates from that state mean little there."], "doubts": ["Some of these results are doubtful; see the notes after them."], "notes_on_the_results": {"doubts": ["Si3H8*, with the layer, moves an atom of the slab by about 0.97 Å, so it doesn't simply lie on the face as that was cut.", "SiH3SiH2*, with the layer, moves an atom of the slab by about 1.19 Å, so it doesn't simply lie on the face as that was cut.", "In rev-vdW-DF2 2 of 3 starts of SiH3SiH2* didn't stay as they were. The lowest of those moved an atom of the surface by 1.8 Å, 0.16 eV below the given state, which may be short-lived.", "SiH3*, with the layer, moves an atom of the slab by about 1.2 Å, so it doesn't simply lie on the face as that was cut.", "In rev-vdW-DF2 2 of 3 starts of SiH3* on the clean face didn't stay as they were. The lowest of those became SiH2* + H*, 0.44 eV below the given state, which may be short-lived.", "The top, with the layer, moves an atom of the slab by about 1.5 Å, so it doesn't simply lie on the face as that was cut."]}, "run_times": ["a search for a fragment's layers with the learned potential PET-MAD (100 atoms): 1,198 s on 16 vCPUs (AMD EPYC).", "anneals by molecular dynamics, and relaxations with a learned potential, and not DFT (92 atoms): 98 s on one shared H100.", "relaxations with a learned potential, and not DFT (92 atoms): 2 s on one shared H100.", "rev-vdW-DF2 relaxation of a slab in our DFT code, 5 runs (92 atoms): 66 to 194 s each on 16 vCPUs (AMD EPYC, Intel Xeon).", "rev-vdW-DF2 single point on a slab in our DFT code, with a search for lower electronic states, 4 runs (92 to 103 atoms): 29 to 709 s each on 16 vCPUs (AMD EPYC, Intel Xeon).", "a search for a fragment's poses with the learned potential PET-MAD (95 atoms): 637 s on 16 vCPUs (AMD EPYC).", "a search for a step's saddles with the learned potential PET-MAD, 2 runs (95 to 103 atoms): 2,013 to 5,223 s each on 16 vCPUs (AMD EPYC).", "a search for a fragment's poses among spectators with the learned potential PET-MAD (103 atoms): 556 s on 16 vCPUs (AMD EPYC).", "rev-vdW-DF2 search for a saddle and its ends in our DFT code, with the learned potential PET-MAD choosing the steps (103 atoms): 1,140 s on 16 vCPUs (Intel Xeon).", "r²SCAN+rVV10 single point on a slab in our DFT code, with a search for lower electronic states, 2 runs (92 to 103 atoms): 214 to 352 s each on 16 vCPUs (Intel Xeon).", "optB88-vdW single point on a slab in our DFT code, with a search for lower electronic states, 2 runs (92 to 103 atoms): 75 to 116 s each on 16 vCPUs (Intel Xeon).", "RPBE single point on a slab in our DFT code, with a search for lower electronic states, 2 runs (92 to 103 atoms): 48 to 52 s each on 16 vCPUs (Intel Xeon).", "rev-vdW-DF2 force constants of an adsorbate by finite differences in our DFT code, 2 runs (103 atoms): 737 to 1,065 s each on 16 vCPUs (Intel Xeon)."]}